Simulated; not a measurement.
{"formula": "NaPrFeH6", "space_group": "P3m1", "property": "relaxed structure and formation energy", "method": {"name": "r²SCAN", "program": "our DFT code", "known_error": "On compounds of trivalent lanthanides with 4f in the core in our tests, it missed measured volumes by 1.5% and five formation enthalpies by 0.1 eV per atom on average. Its competing phases and elements may have used any of our builds. Put on one zero, their energies agreed within 0.13 meV per atom in nine of ten, but about one magnetic run in fifty ended in another state."}, "notes": ["A learned potential took the relaxation's first steps, and DFT finished it. No distortion of lower symmetry was looked for, except any that an order of spins or orbitals brings, so the crystal may be unstable against one.", "The hull is built from a list of measured and predicted phases of these elements, in the same method. Most of those were relaxed by a learned potential and then loosely by DFT, which in a few left the potential's cell as it was.", "The formation energy leaves out zero-point energy, which matters with so much hydrogen.", "A label such as H1 counts that element's sites, in the structure's order.", "Our list of phases has no other structure of this formula, so none was compared.", "Pr is calculated as trivalent, with its 4f electrons held in the core, so their moment and levels are left out. Its PAW file is pslibrary's, regenerated with an added f projector that was set by agreement with VASP.", "Holding 4f in the core leaves false steps in formation energy from one lanthanide to the next. The energy above the hull mostly cancels these steps. A frozen 4f shell overstates the lanthanides' contraction. In our r²SCAN tests against measured cells, insulators' volumes were typically 2% too large with Pr or Nd and 1 to 2% too small with Dy to Tm, against 0.5% too large with Y, La or Lu.", "The gap in r²SCAN is typically 20 to 30% too narrow, by our tests.", "r²SCAN puts the magnetic metals Cr, Fe and Co too low in energy beside many of their compounds, so this crystal's energy above the hull may be too high."], "values": {"formation_energy_eV_per_atom": -0.38, "energy_above_hull_meV_per_atom": 5, "band_gap_eV": 1.21, "gap_is_direct": true, "least_direct_gap_eV": 1.21, "density_g_per_cm3": 4.46, "volume_Å3_per_atom": 9.35, "magnetic_order_without_4f_moments": "none", "dimensions_of_bonding": 3, "is_polar": true, "nearest_neighbours_Å": {"Fe–H": 1.59, "Na–H": 2.39, "Pr–H": 2.41}, "neighbours": {"Na": "12 H (3 at 2.39, 6 at 2.40 and 3 at 2.77 Å) [NaH₁₂ anticuboctahedron]", "Pr": "12 H (6 at 2.41, 3 at 2.52 and 3 at 2.58 Å) and 3 Fe at 3.00 Å [PrH₁₂ anticuboctahedron]", "Fe": "6 H (3 at 1.59 and 3 at 1.63 Å), 3 Na at 2.93 Å and 3 Pr at 3.00 Å [FeH₆ octahedron]", "H1": "1 Fe at 1.63 Å, 2 Na at 2.40 Å and 2 Pr at 2.52 and 2.58 Å", "H2": "1 Fe at 1.59 Å, 2 Na at 2.39 and 2.77 Å and 2 Pr at 2.41 Å"}, "shortest_distances_of_other_pairs_Å": {"Na–Pr": 3.48}, "lowest_mixture_of_other_formulas": [{"formula": "Na3FeH7", "space_group": "P4_2/mnm", "share_of_atoms": 0.407, "formation_energy_eV_per_atom": -0.223, "structure_is_from": "OQMD"}, {"formula": "PrH3", "space_group": "P6_3cm", "share_of_atoms": 0.346, "formation_energy_eV_per_atom": -0.647, "structure_is_by_analogy": true}, {"formula": "PrFe2H6", "space_group": "P6/mmm", "share_of_atoms": 0.222, "formation_energy_eV_per_atom": -0.319, "structure_is_by_analogy": true}, {"formula": "Fe", "share_of_atoms": 0.025}], "energy_above_that_mixture_meV_per_atom": 5}, "structure": {"cell": {"a": 4.793, "c": 4.23}, "sites": [["Na", "1a", 0, 0, 0], ["Pr", "1b", "1/3", "2/3", 0.498], ["Fe", "1c", "2/3", "1/3", 0.7734], ["H", "3d", 0.5042, 0.4958, 0.9898], ["H", "3d", 0.8228, 0.1772, 0.5549]], "relaxed_in": "r²SCAN", "before_relaxation": {"source": "a calculated one from the Alexandria database", "space_group": "P3m1", "cell": {"a": 4.789, "c": 4.234}, "sites": [["Na", "1a", 0, 0, 0], ["Pr", "1b", "1/3", "2/3", 0.4943], ["Fe", "1c", "2/3", "1/3", 0.768], ["H", "3d", 0.5036, 0.4964, 0.9846], ["H", "3d", 0.8229, 0.1771, 0.5485]]}}, "notes_on_the_results": {"notes": ["Through its 12 H, Na shares faces with 2 Na, 6 Pr and 3 Fe, and corners with 6 Na and 3 Fe. Through its 12 H, Pr shares faces with 6 Na, 2 Pr and 3 Fe, and corners with 6 Pr and 3 Fe. Through its 6 H, Fe shares faces with 3 Na and 3 Pr, and corners with 3 Na and 3 Pr.", "The formation energy is relative to bcc Na, double hcp Pr, ferromagnetic bcc Fe and H₂ molecules.", "The relaxed crystal is itself among the listed phases, one from Alexandria.", "No moments survive from a start with parallel spins.", "The band gap is direct, at H."]}, "run_times": {"relaxation_and_ground_state": ["The learned potential PET-OMat, first guess at the structure, which DFT may not use (9 atoms): 11 s on 4 vCPUs (Intel Xeon).", "Our DFT code, r²SCAN single point, 2 runs (9 atoms): 4 s (150 k-points, spin-polarised) and 8 s (576 k-points) on 4 vCPUs (AMD EPYC).", "Our DFT code, r²SCAN relaxation (9 atoms, 150 k-points, 7 steps): 6 s on 4 vCPUs (AMD EPYC).", "Our DFT code, r²SCAN single point with band energies, 2 runs (9 atoms, 150 k-points): 5 s (bands at 5 k-points) and 6 s (bands at 103 k-points) on 4 vCPUs (AMD EPYC).", "Together these used 2.7 vCPU-minutes."]}}